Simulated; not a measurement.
{"formula": "Ta8Tc", "space_group": "I4/mmm", "property": "optical response and colour of a metal", "method": {"name": "r²SCAN", "program": "dft", "known_error": "In our tests on 21 metals, its reflectance near 633 nm missed the measured one by 4 percentage points in the median, but by 19 to 28 in copper, TiN and AuAl₂, and in an earlier test by 38 in VN."}, "notes": ["The spectrum is that of independent particles, without local fields or spin–orbit coupling. The free electrons' damping isn't calculated, but taken as 0.1 eV. The transitions between bands are smeared by 0.1 eV, and their lifetimes, which would smooth peaks and dips, are left out.", "A reflectance is a flat surface's at normal incidence, and the colour is that of its mirror reflection in daylight. They and ε are means over polarisations. The film is free-standing and has that mean ε, and the sunlight is AM1.5G. The sphere is far smaller than the wavelength, and a value for a range is a mean over photon energy. The dip is the lowest clear local minimum from 390 to 750 nm, and its place is only rough.", "The lowest plasmon is taken as the first energy at which ε₁ rises through zero with an ε₂ under 2, or under 5 if that zero is sharp. The strongest peak of energy loss can lie far higher. Over 8 eV ε₁ often grazes zero, so the plasmon can be many eV wide, and another zero could have counted. Its energy hasn't been tested against measurement."], "values": {"unscreened_plasma_energy_of_free_electrons_eV": 6.16, "least_unscreened_plasma_energy_over_polarisations_eV": 5.3, "polarisation_of_plasmon_and_onset": "along c", "lowest_plasmon_eV": 22.18, "interband_onset_eV": null, "reflectance_percent": {"450 nm": 52, "550 nm": 49, "633 nm": 48, "650 nm": 49}, "permittivity_at_633_nm": {"ε1": 1.6, "ε2": 16}, "dip_in_reflectance": {"wavelength_nm": 610, "reflectance_percent": 48}, "interband_ε2": {"0.5 eV": 110, "0.75 eV": 45, "1 eV": 21, "1.25 eV": 13, "1.5 eV": 12, "2 eV": 16, "3 eV": 19, "5 eV": 14}, "colour_CIELAB": {"L*": 75, "a*": 1, "b*": -3, "C*": 3}, "sunlight_absorbed_by_an_opaque_piece_percent": 36, "daylight_through_a_10_nm_film_percent": 25, "width_of_hyperbolic_range_eV": 0.0, "absorption_of_a_small_sphere_in_water_um2_per_um3": {"400 to 700 nm": 13, "700 to 1350 nm": 6.1}, "mean_interband_ε2_from_800_to_2500_nm": 34}, "structure": {"cell": {"a": 9.866, "c": 3.246}, "sites": [["Ta", "8h", 0.3381, 0.3381, 0], ["Ta", "8i", 0.3346, 0, 0], ["Tc", "2a", 0, 0, 0]], "relaxed_in": "r²SCAN", "starting_structure": "a calculated one from the Alexandria database"}, "ground_state": {"method": "r²SCAN", "program": "dft", "energy_above_hull_meV_per_atom": 25, "magnetic_order": "none"}, "notes_on_the_results": {"notes": ["The free electrons' plasma energy is 6.16 eV (5.3 across c and 7.6 along c). The plasmon is given for light polarised along c, where the crystal conducts best. That polarisation's ε₁ first rises through zero at 1.86 eV, but with an ε₂ of 15 that is too damped to count as a plasmon. The lowest zero that is sharp, or has little loss, is the plasmon at 22.18 eV.", "Up to 8 eV, the mean ε₂ of the transitions between bands has local peaks of 20 at 2.7 eV and 18 at 5.5 eV. For light polarised along c, the ε₂ of the transitions between bands is already over 1 at 0.3 eV, the lowest energy that is looked at, so no onset is given. A clear window, in which it stays under 1 just above the plasmon, is looked for only where the plasmon lies under 5 eV.", "Between 0.5 and 5 eV, a small sphere of it in water absorbs with its most prominent peak at 4.60 eV, where its cross-section for each volume is 36 μm² per μm³ and ε is 0.53 + 11i for the polarisation that absorbs most. The sphere's plasmon needs ε₁ near −3.5 and a small ε₂.", "From 3.80 eV to 4.49 eV, ε₁ is negative for one polarisation and positive for another, and that is the widest of several such stretches. But to count as hyperbolic it has to be larger in size than ε₂ in both, and no such range is 0.05 eV wide. Within that stretch it comes nearest at 4.08 eV, where ε is 0.85 + 14i across c and −1.8 + 13i along c."]}, "run_times": {"this_property": ["r²SCAN single point with independent-particle optics (9 atoms, 375 k-points, 155 bands, k·p interpolation between the k-points): 2.2 min on 4 vCPUs (Intel Xeon)."]}}